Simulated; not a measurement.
{"formula": "BaAg2AlS4", "space_group": "I222", "property": "plasma frequency and Fermi velocity", "method": {"name": "r²SCAN", "program": "The DFT code and BoltzTraP2 26.3.1", "known_error": "In our tests on 28 metals, its plasma frequencies missed the measured ones by 13% in the median and were mostly too high, most of all in the magnets Fe and FeSn, at 1.7 and 2.6 times the measured."}, "notes": ["BoltzTraP2 interpolated the bands from 216 irreducible k-points. The sums over the Fermi surface are at 300 K, without spin–orbit coupling. The plasma frequency is Drude's, unscreened. All electrons are taken to have one mean free path λ, which isn't calculated. Correlations that make electrons heavier are left out."], "structure": {"cell": {"a": 6.718, "b": 6.906, "c": 7.905}, "sites": [["Ag", "4i", 0, 0, 0.298], ["Ba", "2b", 0.5, 0, 0], ["Al", "2d", 0, 0.5, 0], ["S", "8k", 0.1939, 0.3073, 0.1611]], "relaxed_in": "r²SCAN", "starting_structure": "a calculated one from the Alexandria database"}, "values": {"plasma_frequency_eV": 1.95, "rms_fermi_velocity_1e5_m_per_s": 2.75, "resistivity_times_mean_free_path_1e-16_ohm_m2": 40.8, "lowest_plasma_frequency_eV": 1.87, "highest_plasma_frequency_eV": 2.1, "resistivity_times_mean_free_path_along_best_axis_1e-16_ohm_m2": 34.2, "resistivity_times_mean_free_path_along_worst_axis_1e-16_ohm_m2": 45.9}, "ground_state": {"method": "r²SCAN", "program": "dft", "energy_above_hull_meV_per_atom": 15, "magnetic_order": "none"}, "notes_on_the_results": {"notes": ["The plasma frequency is 2.10 eV along a, 1.87 along b and 1.87 along c, with a root mean square of 1.95. On their own k-mesh, these sums have 0.44 states per eV and atom at the Fermi level.", "The resistivity times λ is 34.2 × 10⁻¹⁶ Ω m² along a, 44.6 along b and 45.9 along c, with a harmonic mean of 40.8."]}, "run_times": {"this_property": ["r²SCAN single point with band energies (8 atoms, 256 k-points, bands at 74 k-points): 27 s on 4 vCPUs (AMD EPYC).", "r²SCAN single point with band energies, 2 runs (8 atoms, 256 k-points): 18 s (bands at 216 k-points) and 19 s (bands at 320 k-points) on 16 vCPUs (AMD EPYC).", "BoltzTraP2, band interpolation and Boltzmann transport, 2 runs (8 atoms, 2 bands): 3 s (74 irreducible k-points) and 3 s (216 irreducible k-points) on 4 vCPUs (Intel Xeon).", "Together these used 12 vCPU-minutes."]}}